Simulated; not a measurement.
{"formula": "Ba2YCoO5", "space_group": "P2_1", "property": "Bader charges", "method": {"name": "r²SCAN+U (U = 2.3 eV on Co), with Bader's analysis of the density", "program": "our DFT code", "known_error": "In our tests on over 100 crystals, our DFT code's and VASP's mean charges of an element differed by 0.01 e in the median, and by about 0.3 e at most, in perchlorates, where our DFT code's match a calculation with all the electrons."}, "notes": ["Sites are numbered by element in the order of the structure's list, and are given only where an element's atoms differ by 0.05 e or more.", "A Bader charge is not an oxidation state: in a salt it's usually smaller, and in an alloy it also counts how the atoms share the space.", "Our own script averages the atoms' charges, and gives any maximum of the density on a bond between two like atoms of a non-metal or metalloid to those atoms.", "The remaining notes are on the crystal's structure and ground state.", "In our tests on oxides, the gap in r²SCAN with a U missed measured ones by 0.5 eV on average, and was about as often too wide as too narrow.", "r²SCAN+U can choose the wrong magnetic order, or give one to a crystal that really has none.", "With a U, an order of the d orbitals can distort a crystal far more than it really does."], "caution": "The crystal's structure or ground state is in some doubt; see the notes after the results.", "structure": {"cell": {"a": 3.513, "b": 11.139, "c": 7.743, "beta": 102.74}, "sites": [["Ba", "2a", 0.1046, 0, 0.2245], ["Ba", "2a", 0.1363, 0.3528, 0.2748], ["Y", "2a", 0.2123, 0.6513, 0.4019], ["Co", "2a", 0.4313, 0.2431, 0.9103], ["O", "2a", 0.0422, 0.6699, 0.0826], ["O", "2a", 0.2853, 0.0224, 0.5847], ["O", "2a", 0.3198, 0.2849, 0.6563], ["O", "2a", 0.348, 0.6725, 0.6861], ["O", "2a", 0.4832, 0.8877, 0.9928]], "relaxed_in": "r²SCAN+U (U = 2.3 eV on Co)", "starting_structure": "a calculated one from the Alexandria database"}, "values": {"mean_charges_e": {"Ba": 1.55, "Y": 2.16, "Co": 1.52, "O": -1.36}, "charges_of_unlike_sites_e": {"O1": -1.28, "O2": -1.46, "O3": -1.37, "O4": -1.44, "O5": -1.23}, "mean_basin_volumes_Å3": {"Ba": 23.2, "Y": 12.7, "Co": 10.1, "O": 15.7}}, "ground_state": {"method": "r²SCAN+U", "program": "our DFT code", "energy_above_hull_meV_per_atom": 77, "magnetic_order": "antiferromagnetic"}, "notes_on_the_results": {"notes": ["The remaining notes are on the crystal's structure and ground state.", "The crystal's relaxation began in space group Cmc2_1 with 18 atoms in the primitive cell, and didn't keep that symmetry.", "Another structure of this formula, one from the Materials Project in space group P2_1/c, lies 76 meV per atom below the crystal."]}, "run_times": {"this_property": ["Our DFT code, r²SCAN+U single point with Bader charges (36 atoms, 72 k-points, spin-polarised): 1.7 min on 16 vCPUs (AMD EPYC)."]}}